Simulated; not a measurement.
{"formula": "TiO2", "space_group": "P2_1/c", "property": "point defect", "of": {"defect": "F on O's site", "site": ["O", "4e", 0.4365, 0.1777, 0.6477]}, "method": {"name": "DD-RSH-CAM supercell at one k-point, with the atoms held where r²SCAN left them after a search in PBEsol, and corrected for its size", "program": "Our DFT code for the hybrid's energies, with VASP 6.6.1 for the search and the defect's orbitals, our DFT code for the band gap and the permittivities, and pydefect 0.10.1 for the correction", "known_error": "Seventeen donors' levels were 0.19 eV from measured ones on average, but the six deeper than 0.1 eV were 0.4 off and the worst 1.7. Those checks against measurement, and any on this hybrid's levels in the notes, took its energies from VASP, and weren't repeated with our DFT code's, which are used here."}, "notes": ["Charges from +1 to −1 were calculated, in a supercell of 96 atoms whose images lie 10.1 Å apart. There, at one mean-value k-point, away from Γ, VASP relaxed eleven defect structures with PBEsol, and then, with r²SCAN, the best at each charge that the defect held. A relaxation stops, often at its first step in the second functional, once it is predicted to gain under 4 meV more in the first or 8 meV in the second, and that gain is counted. One that runs out of steps may have up to 50 meV left. The size correction (after Kumagai and Oba) uses a static permittivity of 21 to 30 by axis. Of two sites it is on the one that is lowest at a charge of +1, by 0.31 eV in PBEsol. Its other charges were started only there, and on another site its levels may differ.", "Only the nearest neighbours are listed, so longer bonds may be left out.", "The remaining notes are on the crystal's structure and ground state.", "The gap in r²SCAN is typically 20 to 30% too narrow, by our tests."], "caution": "Some of these results are doubtful; see the notes after them.", "values": {"host_band_gap_eV": 4.47, "stable_charges": [1, 0], "further_charges_may_be_stable": true, "transition_levels": [{"charges": "+1/0", "above_valence_band_eV": 3.49, "below_conduction_band_eV": 0.98}]}, "structure": {"cell": {"a": 4.804, "b": 4.866, "c": 5.04, "beta": 99.87}, "sites": [["Ti", "4e", 0.223, 0.0545, 0.2855], ["O", "4e", 0.0537, 0.742, 0.5366], ["O", "4e", 0.4365, 0.1777, 0.6477]], "relaxed_in": "r²SCAN", "starting_structure": "a calculated one from the Materials Project"}, "ground_state": {"method": "r²SCAN", "program": "our DFT code", "energy_above_hull_meV_per_atom": 41, "magnetic_order": "none"}, "notes_on_the_results": {"notes": ["VASP then ran DD-RSH-CAM on two of the defect's structures and on the perfect cell, with the atoms held. Those are the states that were stable in r²SCAN or might become so, and the hybrid hasn't tested any other charge. The valence-band top is the perfect cell's highest level, moved by r²SCAN's step from its k-point to the true top, and the gap of 4.5 eV is DD-RSH-CAM's by our DFT code. DD-RSH-CAM's share of exact exchange falls from 100% at short range to 14% at long range, which is the inverse of the crystal's electronic permittivity, and is half way between at 0.3 Å. Where a band edge is made of d levels whose shell isn't full, DD-RSH-CAM's gap can be far too wide: by 1 to 3 eV in the monoxides from MnO to NiO (Liu et al., 2020, J. Phys.: Condens. Matter 32, 015502). In our tests it is 0.7 eV too wide in TiO₂, whose shell is empty, and in LiCoO₂, whose cobalt has no moment, it is 6.5 eV where HSE06 gives 4.2. Our DFT code then ran each of VASP's DD-RSH-CAM supercells again, with its own PAW files, starting from VASP's spins, and sought no other spin. The hybrid's energies and forces, the potentials for its size corrections and the perfect cell's levels are all our DFT code's. VASP's runs give only the shapes and heights of the defect's orbitals, which decide whether a state counts, and the atoms' shares of the spin.", "As the Fermi level rises through the gap, the defect's charge goes from +1 to 0. (+1/0) lies 3.49 eV above the valence-band top and 0.98 eV below the conduction-band bottom. No negative state was found to be stable in the gap (but no starting structure put a second electron into the first one's distortion).", "Counting from the valence-band top, the study from r²SCAN's energies, in HSE06's gap of 3.8 eV, has (+1/0) at 3.42 eV. That puts (+1/0) 0.42 eV below HSE06's conduction-band bottom. That study's energy at a charge of 0 isn't plain r²SCAN's, whose self-interaction tends to spread a carrier. The trapped electron's energy is taken from its orbital, as calculated in the same structure without that carrier. That study's figures are by VASP.", "At a charge of +1, it has 3 Ti at 2.05 to 2.14 Å and 2 O at 2.37 to 2.42 Å, where O had 3 Ti at 1.86 to 2.03 Å and 2 O at 2.42 Å. At a charge of 0, with one unpaired electron and 90% of the atoms' spin on one Ti, it has 3 Ti at 2.03 to 2.13 Å and 2 O at 2.40 Å, where O had 3 Ti at 1.86 to 2.03 Å and 2 O at 2.42 Å.", "At a charge of 0, DD-RSH-CAM leaves a force of 1.0 eV/Å, net of any in the perfect cell, on an atom, so that state might gain up to some tenths of an eV by relaxing. With self-interaction taken out, the study in r²SCAN traps an electron 0.42 eV from the conduction-band bottom, at a charge of 0. Methods can differ by half an eV or more on such a carrier, even on one structure.", "At a charge of −1 the extra electrons spread widely from each of the search's usual starting structures that settled in PBEsol, whose conduction band lies too low. So four distorted starting structures were relaxed again at a k-point where that band lies 0.09 eV higher. None gave a settled structure with those electrons localised in the gap. A DX centre isn't ruled out.", "The remaining notes are on the crystal's structure and ground state.", "The crystal lies 41 meV per atom above another structure of this formula, a measured one (COD 7206075) in space group I4_1/amd.", "Another structure of this formula, a measured one (COD 9001681) in space group P4_2/mnm, lies 27 meV per atom below the crystal."]}, "run_times": {"this_property": ["Our DFT code, r²SCAN DFPT permittivity and Born charges with their ground state (12 atoms, 126 k-points, further k-points of its own for the field's response): 10 s on 16 vCPUs (AMD EPYC).", "Our DFT code, RPA@r²SCAN dielectric matrix at one q-point with its ground state (12 atoms, 4 k-points, 1,042 empty bands, 150 eV screening cutoff): 9 s on 16 vCPUs (AMD EPYC).", "Our DFT code, DD-RSH-CAM single point (12 atoms, 90 k-points): 45 s on 16 vCPUs (AMD EPYC).", "Our DFT code, DD-RSH-CAM's screened stand-in single point with band energies (12 atoms, 90 k-points, bands at 5 k-points): 84 s on 16 vCPUs (AMD EPYC).", "Our DFT code, r²SCAN single point (12 atoms, 90 k-points): 7 s on 4 vCPUs (AMD EPYC).", "Our DFT code, HSE06 single point with band energies (12 atoms, 90 k-points, bands at 5 k-points): 59 s on 16 vCPUs (AMD EPYC).", "Our DFT code, r²SCAN single point with band energies (12 atoms, 160 k-points, bands at 4 k-points): 10 s on 4 vCPUs (AMD EPYC).", "Our DFT code, r²SCAN DFPT Γ-point phonons, permittivity and Born charges with their ground state (12 atoms, 126 k-points, further k-points of its own for the field's response): 22 s on 16 vCPUs (AMD EPYC).", "pydefect, finite-size charge corrections, 18 runs: 2 to 4 s each on 4 vCPUs, summing to 47 s.", "Our DFT code, DD-RSH-CAM single point of a supercell, 3 runs (96 atoms, 1 k-point): from 5.3 min to 47 min (spin-polarised) on 4 vCPUs (Intel Xeon), summing to 69 min.", "Its runs, timed or not, include those on the perfect crystal, and the semilocal search for the defect's structures."]}}